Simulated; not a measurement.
{"formula": "PrBO3", "space_group": "Pnma", "property": "Seebeck coefficient against doping and temperature", "of": {"carriers": "electrons"}, "method": {"name": "Boltzmann equation at a constant relaxation time, on HSE06's bands without spin–orbit coupling, as our own script fitted them to its levels and r²SCAN's", "program": "Our DFT code and BoltzTraP2 26.3.1", "known_error": "In our only tests with gaps over 1 eV in r²SCAN, on three oxides and TiCoSb, whose gaps reach 2.2 eV, it fell short of all 14 measured coefficients, typically by a third. Those tests were with spin–orbit coupling."}, "notes": ["BoltzTraP2 interpolated the bands from 169 k-points that symmetry leaves distinct, and misses further points near the edges by about 3 meV.", "Each mass is that of one parabolic band with as many electrons and the same conductivity or Seebeck coefficient.", "The values without an axis are for grains of all orientations side by side.", "While one sign of carrier conducts, the coefficient depends on how the relaxation time changes with energy, and not on its length. The second set of values has scattering in proportion to the density of states, which in doped crystals missed measurements by more, nearly always falling short, and sometimes had the wrong sign.", "Doping only moves the Fermi level in the static crystal's bands, which is crude at 10²¹ per cm³. Phonon drag and polarons are left out, and whether the crystal can be so doped or so heated isn't calculated.", "The remaining notes are on the crystal's structure and ground state.", "Pr is calculated as trivalent, with its 4f electrons held in the core, so their moment and levels are left out. Its PAW file is pslibrary's, regenerated with an added f projector that was set by agreement with VASP.", "Pr's filled 4f level can really lie above the anions' bands, and narrow the gap greatly.", "The gap in r²SCAN is usually too narrow, unless a real 4f level lies inside it."], "caution": "Some of these results are doubtful; see the notes after them.", "structure": {"cell": {"a": 5.799, "b": 5.074, "c": 8.178}, "sites": [["Pr", "4c", 0.2428, 0.25, 0.0846], ["B", "4c", 0.0837, 0.25, 0.7384], ["O", "4c", 0.0992, 0.25, 0.5717], ["O", "8d", 0.0878, 0.0167, 0.8234]], "relaxed_in": "r²SCAN", "starting_structure": "a calculated one from the Materials Project"}, "values": {"net_doping_per_cm3": [1e+18, 1e+19, 1e+20, 1e+21], "seebeck_coefficient_microvolt_per_K": {"300 K": [-650, -452, -259, -92], "600 K": [-733, -534, -337, -149], "900 K": [-773, -575, -377, -183]}, "seebeck_coefficient_with_scattering_by_density_of_states_microvolt_per_K": {"300 K": [-594, -397, -206, -59], "600 K": [-684, -486, -289, -109], "900 K": [-732, -534, -336, -147]}, "seebeck_coefficient_by_axis_microvolt_per_K": {"a": {"300 K": [-641, -443, -249, -80], "600 K": [-715, -516, -319, -128], "900 K": [-752, -553, -355, -159]}, "b": {"300 K": [-659, -461, -267, -104], "600 K": [-752, -553, -356, -170], "900 K": [-795, -597, -399, -205]}, "c": {"300 K": [-675, -477, -283, -111], "600 K": [-755, -557, -359, -165], "900 K": [-788, -590, -391, -193]}}, "conductivity_over_relaxation_time_1e18_per_ohm_m_s": {"300 K": [0.016, 0.16, 1.6, 14], "600 K": [0.014, 0.13, 1.3, 12], "900 K": [0.011, 0.11, 1.1, 10]}, "conductivity_over_relaxation_time_by_axis_1e18_per_ohm_m_s": {"a": {"300 K": [0.028, 0.28, 2.7, 22], "600 K": [0.021, 0.21, 2.1, 17], "900 K": [0.016, 0.16, 1.6, 14]}, "b": {"300 K": [0.015, 0.15, 1.5, 14], "600 K": [0.014, 0.14, 1.4, 13], "900 K": [0.013, 0.13, 1.3, 12]}, "c": {"300 K": [0.0054, 0.054, 0.55, 6.0], "600 K": [0.0056, 0.056, 0.56, 5.5], "900 K": [0.0051, 0.051, 0.51, 4.9]}}, "fermi_level_above_the_conduction_band_bottom_eV": {"300 K": [-0.13, -0.07, -0.01, 0.09], "600 K": [-0.32, -0.2, -0.08, 0.07], "900 K": [-0.53, -0.35, -0.17, 0.03]}, "conductivity_mass_in_electron_masses": {"300 K": [1.8, 1.8, 1.8, 2.0], "600 K": [2.1, 2.1, 2.1, 2.3], "900 K": [2.5, 2.5, 2.5, 2.7]}, "seebeck_mass_in_electron_masses": {"300 K": [3.4, 3.4, 3.4, 3.3], "600 K": [3.2, 3.2, 3.2, 3.0], "900 K": [2.9, 2.9, 2.9, 2.8]}, "highest_power_factor_over_relaxation_time_1e10_W_per_m_K2_s": {"300 K": 14, "600 K": 27, "900 K": 34}, "doping_at_that_power_factor_per_cm3": {"300 K": 4e+20, "600 K": 8e+20, "900 K": 1e+21}, "seebeck_coefficient_at_that_power_factor_microvolt_per_K": {"300 K": -147, "600 K": -170, "900 K": -183}, "gap_of_these_bands_eV": 6.34}, "ground_state": {"method": "r²SCAN", "program": "our DFT code", "energy_above_hull_meV_per_atom": 0, "magnetic_order_without_4f_moments": "none"}, "notes_on_the_results": {"notes": ["The bands are r²SCAN's, corrected by a fit to HSE06's own levels at 58 k-points. Near the edges the fit misses a point that is left out of it by about 3 meV, on average.", "The bands have a gap of 6.34 eV, against a gap of 5.20 eV in r²SCAN. The 4f electrons of Pr are held in the core. That leaves out their moments, which would scatter the carriers, and their levels, which may lie in the gap and trap them.", "Within 0.3 eV of their bottom, the conduction bands have minima at a point near k = (0.31, 0, 0.02) (2 valleys). Here k is in the reciprocal axes of the conventional cell. Valleys with a barrier of under 15 meV between them count as one.", "These bands leave out spin–orbit coupling, which our DFT code can't give with the PAW files that we made to hold 4f in the core. It would change the coefficient wherever it splits or moves a band's edge. In VASP's r²SCAN, the bands have a gap of 5.21 eV with it, and a gap of 5.23 eV without.", "The highest power factor is sought among the dopings of 10¹⁷ to 10²¹ per cm³ that give the coefficient the carriers' own sign, and leave the Fermi level within 0.5 eV of the gap. At 900 K it is still rising at one of those limits.", "The remaining notes are on the crystal's structure and ground state.", "Only estimates put some other structures of this formula higher, so one may still be lower. They rest on stored DFT results in VASP's r²SCAN, shifted by a fit to the scale of our DFT code's r²SCAN. Only the shift depends on structures that a learned potential relaxed."]}, "run_times": {"this_property": ["Our DFT code, r²SCAN single point with band energies, 2 runs (20 atoms, 36 k-points): 8 s (bands at 42 k-points) and 15 s (bands at 116 k-points) on 16 vCPUs (Intel Xeon).", "Our DFT code, r²SCAN single point with band energies, 4 runs (20 atoms, 36 k-points): from 12 s (bands at 10 k-points) to 19 s (bands at 21 k-points) on 4 vCPUs (Intel Xeon), summing to 67 s.", "Gaussian-process model of a hybrid's correction to the bands, 3 runs: 2 s each on 4 vCPUs (AMD EPYC), summing to 6 s.", "Our DFT code, HSE06 single point with band energies, 2 runs (20 atoms, 24 k-points, light settings): 4.4 min (bands at 20 k-points) and 4.5 min (bands at 28 k-points) on 16 vCPUs.", "BoltzTraP2, band interpolation and Boltzmann transport (20 atoms, 15 bands, 169 irreducible k-points): 4 s on 4 vCPUs (AMD EPYC).", "BoltzTraP2, band interpolation and search for valleys (20 atoms, 15 bands, 169 irreducible k-points): 2 s on 4 vCPUs (AMD EPYC).", "Together these used 2.6 vCPU-hours."]}}